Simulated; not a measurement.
{"formula": "CdS", "space_group": "P6_3mc", "property": "the elastic constants, and the bulk, shear and Young's moduli", "method": {"name": "small strains, starting from the crystal as relaxed in optB86b-vdW", "program": "VASP 6.6.1", "run_in": "optB86b-vdW", "as_run": ["VASP strained the relaxed crystal, in optB86b-vdW."], "in_general": "The cell is strained slightly along each independent direction, its atoms are relaxed, and the elastic constants are read from the stresses, in the ground state's own method and magnetic order. The moduli are Hill's means for a dense polycrystal at 0 K. They say how a perfect crystal gives at first, and nothing of when it yields or breaks. Our DFT code, VASP or ABINIT gives the forces and stresses, and our own scripts fit the constants to them. Outside our DFT code they also relax the atoms, and they correct VASP's stress for its cutoff."}, "notes": ["VASP strained the relaxed crystal, in optB86b-vdW."], "values": {"bulk_modulus_in_GPa": 58, "shear_modulus_in_GPa": 15, "Young's_modulus_in_GPa": 42}, "structure": {"cell": {"a": 4.156, "c": 6.769}, "sites": [["Cd", "2b", "1/3", "2/3", 0], ["S", "2b", "1/3", "2/3", 0.3761]], "relaxed_in": "optB86b-vdW", "starting_structure": "a measured one from the Crystallography Open Database"}, "notes_on_the_results": {"notes": ["Elastic constants in GPa (atoms relaxed under strains of about 1%, x along a and y in the plane of a and b): C₁₁ = 79.5, C₁₂ = 50.4, C₁₃ = 43.1, C₃₃ = 88.9, C₄₄ = 13.3.", "A polycrystal, by Hill's mean: bulk modulus 57.9 GPa, shear modulus 15.4 GPa, Young's modulus 42.3 GPa, Poisson's ratio 0.38."]}, "run_times": {"this_calculation": ["The learned potential PET-OMat, finite-difference Hessian to precondition DFT's relaxation, 5 runs (4 atoms): 8 to 10 s each on 4 vCPUs (AMD EPYC), summing to 47 s.", "VASP, optB86b-vdW relaxation in a fixed cell for the elastic constants, 5 runs (4 atoms, 245 k-points): from 28 s (2 steps) to 92 s (3 steps) on 16 vCPUs, summing to 5.1 min.", "Together these used 85 vCPU-minutes."]}}